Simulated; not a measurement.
{"formula": "KMgP3O9", "space_group": "P-6c2", "property": "spin–orbit splittings at the band edges", "method": {"name": "r²SCAN with spin–orbit coupling", "program": "dft", "known_error": "In our tests on 11 semiconductors with no atom heavier than tellurium, r²SCAN's split-off energies were typically 5% under the measured ones (in Carrier and Wei, arXiv:cond-mat/0403409), while its gaps are usually too narrow, and its spin splittings have had only one test against measurement (Sakano et al., arXiv:1205.3005)."}, "notes": ["The bands, and so the gap, were made self-consistent with spin–orbit coupling, with no atom moved.", "The remaining notes are on the crystal's structure and ground state.", "A real form can lie above another if it is made at high pressure or temperature. DFT can also misrank two forms, as r²SCAN puts rutile above anatase, and hcp Co above bcc.", "The gap in r²SCAN is typically 20 to 30% too narrow, by our tests."], "values": {"r²SCAN_gap_without_the_coupling_eV": 5.83, "r²SCAN_gap_with_the_coupling_eV": 5.83, "valence_top_at": "M", "conduction_bottom_at": "Γ", "valence_spin_splitting_meV": 0, "valence_spin_splitting_coefficient_α_eV_Å": "under 0.05", "conduction_spin_splitting_meV": 0, "conduction_spin_splitting_coefficient_α_eV_Å": "under 0.05"}, "structure": {"cell": {"a": 6.623, "c": 9.822}, "sites": [["K", "2a", 0, 0, 0], ["Mg", "2c", "1/3", "2/3", 0], ["P", "6k", 0.4416, 0.049, 0.25], ["O", "6k", 0.4275, 0.2839, 0.25], ["O", "12l", 0.0741, 0.4115, 0.12]], "relaxed_in": "r²SCAN", "starting_structure": "a measured one from the Crystallography Open Database"}, "ground_state": {"method": "r²SCAN", "program": "dft", "energy_above_hull_meV_per_atom": 6, "magnetic_order": "none"}, "notes_on_the_results": {"notes": ["Without the coupling, neither edge is a threefold level that lies clear of the other bands, so no split-off energy is given.", "Spins at the valence edge: the band's two branches lie within 1 meV of each other. Near M they have no splitting that is linear in k, or one with a coefficient under 0.05 eV Å. The fit gives about 0.008, which is too small to be resolved here.", "Spins at the conduction edge: the band's two branches lie within 1 meV of each other. Near Γ they have no splitting that is linear in k, or one with a coefficient under 0.05 eV Å.", "The remaining notes are on the crystal's structure and ground state.", "The crystal lies 6 meV per atom above another structure of this formula, one from our own calculations in space group R3."]}, "run_times": {"this_property": ["r²SCAN+SOC single point with band energies (28 atoms, 48 k-points, with a search for the band edges over many further k-points): 85 s on 16 vCPUs (AMD EPYC)."]}}